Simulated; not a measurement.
{"step": "CH3CHCH2* → CH3CHCH* + H*", "face": "TiN(100)", "about": "Part of a network of reactions for the thermal atomic layer deposition of TiN on itself. The slab was cut from the crystal at rev-vdW-DF2's lattice (a = 4.230 Å), and is 6.4 Å thick, with its lowest 50% of atoms held and N and Ti outermost. In rev-vdW-DF2 it had the lowest surface energy of 6 endings with the film's own formula, of 6 low-index faces that aren't polar, each in its smallest cell. In rev-vdW-DF2's tests of this slab with Cl, CO and an adatom, a finer k-mesh than the energies' moved an energy of adsorption by up to 0.03 eV (1.4%), a wider cell (where the site was the same) by 0.010 eV (0.5%), and more held layers by 0.12 eV (6.2%), where the percentages are of those energies' mean size. Its low work function can bring the program's warning of density in the vacuum, but 7.5 Å more vacuum moved the energies of NH₃, NH₂ and Br by under 0.001 eV (0.1% of their binding). Vibrations are taken on a rigid slab, so by the reduced mass the stretch of a bond to one of its N, other than H's, can be a quarter or more too low.", "method": "Plane-wave PAW DFT in our DFT code. rev-vdW-DF2 made the structures and vibrations, from starts that learned potentials proposed, and r²SCAN+rVV10, optB88-vdW and RPBE are single points on those structures. optB88-vdW is close kin to rev-vdW-DF2, so their agreement shows little, and RPBE has no dispersion, so it binds large fragments too weakly. A star marks what is adsorbed. Each fragment is alone in its cell on a clean face, where a film that grows is crowded and rough. Energies are electronic, with no zero-point energy unless they say so. The slab is Ti48N48, with its lowest 48 atoms held, in a cell of 1.07 nm² by 25 Å, with a dipole correction. Its k-mesh is 2×2 shifted for structures and 3×3 for energies, which are extrapolated from a Gaussian smearing of 0.2 eV. Each energy had a search for lower electronic states. rev-vdW-DF2's also tested for a magnet, and the other methods have spin only where it found one. Wavenumbers are with the slab held still, so by the reduced mass the stretch of a bond to one of its atoms is too low, by up to about half where that atom is much the lighter. Reactants and products are each at their lowest found, and apart, from runs that aren't among those timed here. Free molecules and solids were relaxed in rev-vdW-DF2 too, in cells and meshes of their own, and each method has one cutoff for them and the slab. Atoms count as bonded within 1.22 times the sum of their covalent radii plus 0.1 Å, and hollows of different stacking aren't told apart.", "search": "The learned potential PET-MAD began 18 scans and 40 guesses with the bonds half made, and refined the lowest, which it also tried at 24 other places. Another learned potential climbed from 32 copies of the lowest tops. DFT tried 2 of the lowest paths, and a lower one may exist. Moves between sites and conformers are taken to be faster than the step. One calculator jumped between all these structures, which is the likely cause of any warning on its trajectory's energy.", "known_errors": ["Against 15 barriers of small molecules on Ru, Rh, Ir and NiAl, derived from measurements (three are those of functionals that match molecular beams, one of them RPBE), the mean absolute error was 0.41 eV (46% of the mean size) in rev-vdW-DF2, 0.50 (55%) in r²SCAN+rVV10, 0.35 (39%) in optB88-vdW and 0.16 (18%) in RPBE. On average rev-vdW-DF2 put the 7 from the gas 0.56 eV (77%) too low, the 5 splittings on the surface 0.29 eV (31%) too low and the 3 recombinations 0.28 eV (22%) too high. In rev-vdW-DF2, 29 differences between them of over 0.2 eV (0.87 on average) were 58% off, and 86% had the right sign. So rev-vdW-DF2 missed our pass mark (0.2 eV and 25%, with differences under 50% off and 85% right in sign). RPBE met it. Trends between faces are barely tested. No measured case had a halogen, a precursor or a large ligand, or was on Mo or a silicide.", "A random 162 steps were searched again on PET-MAD alone, about three times as hard and from another seed. In rev-vdW-DF2 its top was over 0.1 eV lower (about 14% of a typical barrier) in 24, and that much higher in 11. Only 10 of the lower ones were converged saddles that lead to the products, and those were at most 0.5 eV lower.", "As a test of the program alone, VASP made r²SCAN+rVV10 single points on the same structures for 1099 steps of smaller fragments without spin. Its barriers differed from our DFT code's by a mean 0.004 eV (0.6% of their mean size), and by at most 0.03."], "outcome": "The top is a saddle that was converged on DFT's forces, with a negative curvature along its mode. DFT relaxations from its two sides gave the structures before and after it. Those could stop at 0.05 eV/Å, so either may be a shelf and no true minimum.", "top_above_the_reactants_eV": {"rev-vdW-DF2": 1.46, "r²SCAN+rVV10": 1.49, "optB88-vdW": 1.54, "RPBE": 1.31, "range": "0.23 eV, 16% of their mean size (0.08 eV without RPBE)"}, "top_above_the_free_molecule_eV": {"rev-vdW-DF2": 0.93, "r²SCAN+rVV10": 0.84, "optB88-vdW": 0.91, "RPBE": 1.55, "range": "0.71 eV, 67% of their mean size (0.09 eV without RPBE)", "signs": "agree"}, "reaction_energy_eV": {"rev-vdW-DF2": 1.08, "r²SCAN+rVV10": 0.85, "optB88-vdW": 0.97, "RPBE": 0.97, "range": "0.23 eV, 24% of their mean size (0.23 eV without RPBE)", "signs": "agree"}, "rates": {"about": "By transition-state theory, at kT/h over the highest in free energy of the top and the two sides, with no tunnelling, diffusion or count of equivalent paths. Where two fragments meet, a constant is per site, and is to be multiplied by both coverages. The adsorbate's atoms vibrate harmonically on a rigid slab, with imaginary modes and those under 50 cm⁻¹ raised to that, which understates the entropy of what is loosely bound.", "°C": [200, 300, 400], "forward": {"rev-vdW-DF2_zero_point_change_to_the_top_eV": -0.15, "rev-vdW-DF2_prefactor_over_the_top_at_300_°C_per_s": "4.0e+12", "log10_rate_constant_per_s": {"rev-vdW-DF2": [-1.3, 1.1, 2.9], "r²SCAN+rVV10": [-1.7, 0.9, 2.6], "optB88-vdW": [-2.1, 0.5, 2.3], "RPBE": [0.2, 2.4, 4.0], "range": [2.3, 1.9, 1.7], "range_without_RPBE": [0.8, 0.6, 0.6]}}, "backward": {"rev-vdW-DF2_zero_point_change_to_the_top_eV": 0.02, "rev-vdW-DF2_prefactor_over_the_top_at_300_°C_per_s": "9.6e+12", "log10_rate_constant_per_s": {"rev-vdW-DF2": [8.7, 9.4, 10.0], "r²SCAN+rVV10": [5.9, 7.2, 8.0], "optB88-vdW": [6.7, 7.8, 8.6], "RPBE": [9.1, 9.8, 10.3], "range": [3.2, 2.6, 2.3], "range_without_RPBE": [2.8, 2.2, 2.0]}}, "from_the_gas": {"about": "Of an ideal gas that is trapped at every collision, and then either leaves or takes this step, on 15 sites a nm².", "collisions_per_site_and_s_at_10_Pa": [12000.0, 11000.0, 10000.0], "log10_chance_per_collision": {"rev-vdW-DF2": [-12.7, -11.0, -9.8], "r²SCAN+rVV10": [-11.7, -10.2, -9.2], "optB88-vdW": [-12.5, -10.9, -9.7], "RPBE": [-19.3, -16.5, -14.5], "range": [7.6, 6.3, 5.3], "range_without_RPBE": [1.0, 0.8, 0.6]}}}, "in_rev-vdW-DF2": {"apart": {"CH3CHCH2*": "no bond to the slab", "CH3CHCH*": "C to 1 Ti", "H*": "H to 1 Ti"}, "along_the_path": {"before": {"eV_against_the_top_on_the_structures_mesh": -1.47, "parting_C1–H3_Å": 1.09, "bonded": "no bond to the slab"}, "top": {"eV_against_the_top_on_the_structures_mesh": 0.0, "parting_C1–H3_Å": 1.54, "bonded": "C to 1 Ti; H to 1 N and 1 Ti"}, "after": {"eV_against_the_top_on_the_structures_mesh": -0.13, "parting_C1–H3_Å": 2.05, "bonded": "C to 1 Ti; H to 1 N"}}, "at_the_top": {"bonds_to_the_slab_Å": {"C1–Ti(s)": [2.29], "H3–N(s)": [1.24], "H3–Ti(s)": [1.97]}, "own_bonds_Å": {"C1–H2": 1.1, "C1–C4": 1.35, "C4–H5": 1.1, "C4–C6": 1.5, "C6–H7": 1.1, "C6–H8": 1.1, "C6–H9": 1.1}, "bader_charge_e": -0.16, "bader_charges_e": {"C1": -0.41, "H2": -0.02, "H3": 0.33, "C4": -0.07, "H5": -0.02, "C6": 0.03, "H7": 0.0, "H8": -0.0, "H9": 0.0}, "work_function_eV": {"clean": 3.17, "with_it": 3.21}, "d_band_centre_of_the_bonded_atoms_when_clean_eV": 0.79, "largest_move_of_a_slab_atom_Å": 0.15, "wavenumbers_cm-1": "1000i 40 55 119 178 196 242 302 544 712 909 962 990 1022 1093 1180 1283 1349 1415 1425 1438 1576 2919 2934 2939 2961 3013", "structure_Å": "C1 0.00 0.00 2.21; H2 -0.08 0.98 2.72; H3 -1.06 -0.23 1.12; C4 0.14 -1.07 3.01; H5 0.22 -2.07 2.56; C6 0.22 -1.06 4.51; H7 -0.59 -1.65 4.96; H8 0.16 -0.03 4.91; H9 1.16 -1.51 4.86; Ti(s) 0.50 0.11 -0.03; N(s) -1.69 -0.33 0.06"}}, "notes": ["In RPBE the reactant lies above the free molecule at this structure, so that method's rates here mean little.", "No barrier was sought between the gas and its adsorbed state."], "run_times": ["a search for a fragment's poses with the learned potential PET-MAD (105 atoms): 548 s on 16 vCPUs (Intel Xeon).", "a search for a step's saddles with the learned potential PET-MAD (105 atoms): 1,003 s on 16 vCPUs (AMD EPYC).", "rev-vdW-DF2 search for a saddle and its ends in our DFT code, with the learned potential PET-MAD choosing the steps (105 atoms): 1,458 s on 16 vCPUs (Intel Xeon).", "rev-vdW-DF2 relaxation of a slab in our DFT code (96 atoms): 72 s on 16 vCPUs (Intel Xeon).", "rev-vdW-DF2 single point on a slab in our DFT code, with a search for lower electronic states, 3 runs (96 to 105 atoms): 53 to 417 s each on 16 vCPUs (AMD EPYC, Intel Xeon).", "r²SCAN+rVV10 single point on a slab in our DFT code, with a search for lower electronic states, 2 runs (96 to 105 atoms): 141 to 249 s each on 16 vCPUs (AMD EPYC, Intel Xeon).", "optB88-vdW single point on a slab in our DFT code, with a search for lower electronic states, 2 runs (96 to 105 atoms): 53 to 159 s each on 16 vCPUs (AMD EPYC, Intel Xeon).", "RPBE single point on a slab in our DFT code, with a search for lower electronic states, 2 runs (96 to 105 atoms): 91 to 125 s each on 16 vCPUs (Intel Xeon).", "searches for saddles and their ends with a learned potential, and not DFT (105 atoms): 29 s on one shared H100.", "rev-vdW-DF2 force constants of an adsorbate by finite differences in our DFT code, 2 runs (105 atoms): 760 to 1,469 s each on 16 vCPUs (Intel Xeon)."]}